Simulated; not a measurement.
{"formula": "NaAgSnBr6", "space_group": "P312", "property": "electric field gradients and quadrupole couplings", "method": {"name": "r²SCAN+rVV10", "program": "dft", "known_error": "In our tests on 74 crystals, 83 quadrupole couplings of various elements lay typically 10% from the measured ones, and within 25% four times in five, though small ones can be far off."}, "notes": ["The gradients are for atoms at rest. Vzz is the tensor's principal value of largest size. A coupling is the size of eQVzz/h, for the isotope's tabulated quadrupole moment Q (Stone, IAEA, INDC(NDS)-0833, 2021).", "Spin–orbit coupling is left out, which can move the gradients at and beside Sn. In our tests it moved some heavy elements' by next to nothing, and Bi's in Bi₂Se₃ by over half.", "The remaining notes are on the crystal's structure and ground state.", "r²SCAN+rVV10 puts Cu's and Ag's filled d levels too high, so such a compound's gap is typically 1 to 2 eV too narrow, and can close."], "structure": {"cell": {"a": 6.965, "c": 6.384}, "sites": [["Na", "1a", 0, 0, 0], ["Ag", "1d", "1/3", "2/3", 0.5], ["Sn", "1f", "2/3", "1/3", 0.5], ["Br", "6l", 0.3632, 0.0216, 0.7389]], "relaxed_in": "r²SCAN+rVV10", "starting_structure": "a calculated one from the Alexandria database"}, "values": {"sites": {"Na": {"Vzz_1e21_V_per_m2": -0.134, "asymmetry": 0.0, "isotope": "23Na", "quadrupole_coupling_size_MHz": 0.338, "highest_NQR_line_MHz": 0.169}, "Ag": {"Vzz_1e21_V_per_m2": 1.43, "asymmetry": 0.0}, "Sn": {"Vzz_1e21_V_per_m2": 0.0}, "Br": {"Vzz_1e21_V_per_m2": 37.6, "asymmetry": 0.45, "Vzz_axis": "towards a neighbouring Sn", "isotope": "79Br", "quadrupole_coupling_size_MHz": 280, "highest_NQR_line_MHz": 145}}}, "ground_state": {"method": "r²SCAN+rVV10", "program": "dft", "energy_above_hull_meV_per_atom": 37, "magnetic_order": "none"}, "notes_on_the_results": {"notes": ["By Löwdin's projections, Br's p orbital along the axis of Vzz holds 1.57 electrons, and the two across it 1.92 each on average. These counts move charge from anions to cations, so they compare only between sites with like neighbours, and to about 0.03 electron. In our tests such counts followed large changes of a gradient, but not always those of about 10%.", "At Sn, Vzz is under 0.005 in size, and is counted as zero."]}, "run_times": {"this_property": ["r²SCAN+rVV10 single point with electric field gradients (9 atoms, 150 k-points): 32 s on 4 vCPUs (Intel Xeon).", "r²SCAN+rVV10 single point (9 atoms, 150 k-points): 38 s on 4 vCPUs (Intel Xeon).", "Together these used 4.7 vCPU-minutes."]}}